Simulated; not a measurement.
{"formula": "LaIr2Ge2", "space_group": "P4/nmm", "property": "surface energy and work function", "of": {"face": "(1 0 1)", "termination": "half a plane of La, with IrGe at 1.01 Å beneath it as cut"}, "method": {"name": "r²SCAN on a slab", "program": "dft", "known_error": "In our r²SCAN tests, work functions were 0.2 eV too low on average and up to 0.7 (37 faces of 16 crystals), and five elements' mean surface energies within 21% of measurement; compounds' are untested."}, "notes": ["The surface stress is rough: in our test on one face of a metal, it went from 0.8 to 1.9 N/m with the mesh and the thickness.", "The cut leaves half of one plane on each side, and a face that ends in a whole plane can have very different values.", "The cut breaks 21.1 La–Ge (3.28 to 3.30 Å), 12.7 La–Ir (3.26 to 3.37 Å), 8.5 Ir–Ge (2.50 to 2.52 Å) and 4.2 Ir–Ir (3.04 Å) bonds per nm², for the two new faces together.", "The slab is bare and stoichiometric. A learned potential (PET-OMat) chose its cut and starting positions, from which r²SCAN relaxed it. A reconstruction may have been missed, and no other thickness was tried.", "The values leave out spin–orbit coupling."], "structure": {"origin_choice": 2, "cell": {"a": 4.293, "c": 10.15}, "sites": [["La", "2c", 0.25, 0.25, 0.2562], ["Ir", "2a", 0.75, 0.25, 0], ["Ir", "2c", 0.25, 0.25, 0.6266], ["Ge", "2b", 0.75, 0.25, 0.5], ["Ge", "2c", 0.25, 0.25, 0.8706]], "relaxed_in": "r²SCAN", "starting_structure": "a calculated one from the Materials Project", "slab": {"atoms": 30, "thickness_A": 11.9, "surface_cell": {"a": 4.29, "b": 11.02, "gamma": 90.0}}}, "values": {"surface_energy_J_per_m2": 1.41, "work_function_eV": 3.31, "tensile_surface_stress_averaged_over_directions_N_per_m": 2.3, "outer_atoms_move_out_from_slab_middle_A": {"La": -0.34}}, "ground_state": {"method": "r²SCAN", "program": "dft", "energy_above_hull_meV_per_atom": 0, "magnetic_order": "none"}, "notes_on_the_results": {"notes": ["Another cut of this face gives 1.47 J/m², as the mean of its two sides.", "Another cut of this face gives 1.42 J/m²."]}, "run_times": {"this_property": ["The learned potential PET-OMat, first guess at the structure, which DFT may not use (10 atoms): 7 s on 4 vCPUs (Intel Xeon).", "The learned potential PET-OMat, screening and relaxations of candidate slabs, 4 runs (at most 112 atoms): from 38 s (1 face) to 3.8 min (13 faces) on 16 vCPUs, summing to 6.2 min.", "r²SCAN relaxation in a fixed cell, 6 runs (cell with vacuum): from 26 s (20 atoms, 81 k-points, 6 steps) to 2.8 min (60 atoms, 20 k-points, 6 steps) on 16 vCPUs (AMD EPYC), summing to 7.4 min.", "r²SCAN single point, 11 runs: from 10 s (10 atoms, 1,183 k-points) to 2.8 min (60 atoms, 35 k-points, cell with vacuum) on 16 vCPUs (AMD EPYC), summing to 8.0 min.", "Together these used 5.8 vCPU-hours.", "These runs were for 6 cuts of its faces together."]}}